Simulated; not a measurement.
{"fragment": "CH3N(CH3)CH2C(CH3)O", "formula": "C5H11NO", "face": "Cu(111)", "about": "Part of a network of reactions for the thermal atomic layer deposition of Cu on itself. The slab was cut from the crystal at rev-vdW-DF2's lattice (a = 3.608 Å), and is 6.2 Å thick, with its lowest 50% of atoms held. In rev-vdW-DF2's tests of this slab with Cl, CO and an adatom, a finer k-mesh than the energies' moved an energy of adsorption by up to 0.02 eV (1.4%), a wider cell (where the site was the same) by 0.03 eV (2.2%), and more held layers by 0.04 eV (3.0%), where the percentages are of those energies' mean size.", "method": "Plane-wave PAW DFT. rev-vdW-DF2 made the structures and vibrations, from starts that learned potentials proposed, and r²SCAN+rVV10, optB88-vdW and RPBE are single points on those structures. optB88-vdW is close kin to rev-vdW-DF2, so their agreement shows little, and RPBE has no dispersion, so it binds large fragments too weakly. A star marks what is adsorbed. Each fragment is alone in its cell on a clean face, where a film that grows is crowded and rough. Energies are electronic, with no zero-point energy unless they say so. The slab is Cu64, with its lowest 32 atoms held, in a cell of 0.90 nm² by 25 Å, with a dipole correction. Its k-mesh is 2×2 shifted for structures and 4×4 shifted for energies, which are extrapolated from a Gaussian smearing of 0.2 eV. Each energy had a search for lower electronic states. rev-vdW-DF2's also tested for a magnet, and the other methods have spin only where it found one. Free molecules and solids were relaxed in rev-vdW-DF2 too, in cells and meshes of their own, and each method has one cutoff for them and the slab. Atoms count as bonded within 1.22 times the sum of their covalent radii plus 0.1 Å, and hollows of different stacking aren't told apart. Wavenumbers are with the slab held still, so by the reduced mass the stretch of a bond to one of its atoms is too low, by up to about half where that atom is much the lighter.", "search": "The learned potential PET-MAD relaxed 112 starts, which were made by docking it at random sites. It then tried 96 changes to the lowest. Another learned potential relaxed 144 more starts. DFT relaxed 6 of the proposed structures.", "known_errors": ["Against 9 binding energies of H, O and small molecules on Ru, Rh and Ir, derived from measurements, the mean absolute error was 0.33 eV (29% of the mean size) in rev-vdW-DF2, 0.49 (43%) in r²SCAN+rVV10, 0.33 (29%) in optB88-vdW and 0.29 (25%) in RPBE. In rev-vdW-DF2, all of them were too strong. RPBE's error is mostly that of NH₃ and two alkanes, which it binds too weakly or not at all. In rev-vdW-DF2, 7 differences between them of over 0.2 eV (0.61 on average) were 25% off, and 100% had the right sign. So rev-vdW-DF2 missed our pass mark (0.2 eV and 25%, with differences under 50% off and 85% right in sign). Trends between faces are barely tested. No measured case had a halogen, a precursor or a large ligand, or was on Mo or a compound.", "A random 75 early fragments were searched again, about three times as hard and from another seed. In rev-vdW-DF2 that found a state over 0.1 eV lower (3% of a mean formation energy) in 6 of them, by at most 0.8 eV. The larger ones among them had had about 50 to 65 starts on PET-MAD, where later ones have 112."], "adsorption_energy_eV": {"reaction": "CH3N(CH3)CH2C(CH3)O(g) → CH3N(CH3)CH2C(CH3)O*", "rev-vdW-DF2": -0.86, "r²SCAN+rVV10": -1.2, "optB88-vdW": -1.0, "RPBE": 0.52, "range": "1.72 eV, 192% of their mean size (0.34 eV without RPBE)", "signs": "differ, but only by RPBE's"}, "formation_energy_eV": {"reaction": "5 CH4(g) + H2O(g) + NH3(g) → CH3N(CH3)CH2C(CH3)O* + 7 H2(g)", "rev-vdW-DF2": 4.56, "r²SCAN+rVV10": 4.91, "optB88-vdW": 4.34, "RPBE": 6.89, "range": "2.55 eV, 49% of their mean size (0.57 eV without RPBE)", "signs": "agree"}, "desorption": {"about": "Whole, by detailed balance with an ideal gas, assuming that every collision sticks with no barrier, on 15 sites a nm². It may react sooner. The adsorbate's atoms vibrate harmonically on a rigid slab, with imaginary modes and those under 50 cm⁻¹ raised to that, which understates the entropy of what is loosely bound.", "°C": [200, 300, 400], "rev-vdW-DF2_zero_point_change_on_adsorbing_eV": 0.02, "free_energy_of_adsorption_at_10_Pa_eV": {"rev-vdW-DF2": [0.53, 0.8, 1.08], "r²SCAN+rVV10": [0.19, 0.47, 0.74], "optB88-vdW": [0.39, 0.67, 0.94]}, "log10_rate_constant_per_s": {"rev-vdW-DF2": [9.5, 10.9, 11.9], "r²SCAN+rVV10": [5.9, 8.0, 9.4], "optB88-vdW": [8.0, 9.7, 10.9], "range": [3.6, 2.9, 2.5]}, "unbound_at_this_structure_or_too_weakly_bound_for_a_rate_in": ["RPBE"]}, "in_rev-vdW-DF2": {"bonded": "no bond to the slab", "bonds_to_the_slab_Å": "none, and the nearest contact is 2.25 Å", "own_bonds_Å": {"C1–C5": 1.5, "C5–O6": 1.23, "C5–C7": 1.51, "C7–N10": 1.47, "N10–C11": 1.48, "N10–C15": 1.48}, "bader_charge_e": -0.03, "bader_charges_e": {"C1": -0.02, "C5": 0.93, "O6": -1.14, "C7": 0.28, "N10": -0.93, "C11": 0.29, "C15": 0.29}, "work_function_eV": {"clean": 5.02, "with_it": 3.39}, "largest_move_of_a_slab_atom_Å": 0.2, "wavenumbers_cm-1": "38 54 61 78 103 113 120 153 186 214 281 316 340 353 405 449 459 591 794 829 856 956 1000 1007 1024 1080 1127 1140 1175 1234 1257 1323 1338 1368 1381 1396 1412 1419 1422 1426 1439 1451 1632 2818 2854 2862 2865 2876 2960 2987 2997 3000 3052 3054", "poses_and_their_eV_above_it_on_the_structures_mesh": [["no bond to the slab", 0.0], ["N to 1 Cu", 0.05], ["C to 1 Cu; O to 2 Cu; N to 1 Cu", 0.19]], "structure_Å": "C1 0.00 0.00 3.57; H2 0.18 -0.68 4.41; H3 0.73 -0.25 2.77; H4 0.18 1.04 3.86; C5 -1.36 -0.14 2.96; O6 -1.86 0.77 2.29; C7 -2.03 -1.49 3.15; H8 -2.05 -1.69 4.24; H9 -1.34 -2.24 2.71; N10 -3.36 -1.68 2.57; C11 -4.33 -0.71 3.11; H12 -5.33 -0.96 2.72; H13 -4.36 -0.77 4.22; H14 -4.07 0.31 2.80; C15 -3.80 -3.04 2.94; H16 -4.79 -3.24 2.50; H17 -3.87 -3.14 4.04; H18 -3.09 -3.78 2.55"}, "run_times": ["a search for a fragment's poses with the learned potential PET-MAD (82 atoms): 953 s on 16 vCPUs (Intel Xeon).", "relaxations with a learned potential, and not DFT (82 atoms): 30 s on one shared H100.", "rev-vdW-DF2 relaxation of a slab, 7 runs (64 to 82 atoms): 33 to 470 s each on 16 vCPUs (AMD EPYC, Intel Xeon).", "rev-vdW-DF2 single point on a slab, with a search for lower electronic states, 4 runs (64 to 82 atoms): 22 to 465 s each on 16 vCPUs (AMD EPYC).", "r²SCAN+rVV10 single point on a slab, with a search for lower electronic states, 2 runs (64 to 82 atoms): 210 to 468 s each on 16 vCPUs (AMD EPYC, Intel Xeon).", "optB88-vdW single point on a slab, with a search for lower electronic states, 2 runs (64 to 82 atoms): 73 to 148 s each on 16 vCPUs (Intel Xeon).", "RPBE single point on a slab, with a search for lower electronic states, 2 runs (64 to 82 atoms): 50 to 77 s each on 16 vCPUs (AMD EPYC, Intel Xeon).", "rev-vdW-DF2 force constants of an adsorbate by finite differences in the DFT code, 3 runs (82 atoms): 524 to 719 s each on 16 vCPUs (AMD EPYC, Intel Xeon)."]}